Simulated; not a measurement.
{"material": "amorphous Ta₃₃Ti₂₈Te₃₉ oxide", "family": "optical oxide films and glasses", "design": {"base": "Ta", "second": "Ti", "second_percent": 28, "third": "Te", "third_percent": 39, "fourth": null, "fourth_percent": 0}, "nominal_atomic_percent": {"O": 68.4, "Ta": 10.43, "Te": 12.32, "Ti": 8.85}, "method": "One cell of this glass, which learned potentials quenched from the melt and DFT then relaxed. One cell's values scatter about the glass's. Springs kept the hot anions from pairing. So fast a quench leaves more disorder than a real glass has, and the composition may really crystallise or unmix. VASP then calculated the cells in r²SCAN+rVV10 at one k-point, without spin. A cell counts as relaxed if no force is over 0.15 eV/Å. A learned potential proposes how the ions follow a strain or a field, and directions in which it slides are pinned. That can leave one cell's modulus a fifth too high. The moduli are Voigt's averages, an upper bound. Neighbours are counted within 1.32 times the cation's usual distance to its three nearest anions, and their means are over the cations. The mean bond length averages each kind of bond's median. The formation energy is from the elements' crystals and molecules, whose runs had their own cutoff and k-meshes, with no correction. The electrons' responses are plain r²SCAN's. The spectrum is of independent electrons on a finer mesh, with the empty bands raised by HSE06's shift. Tauc's line is fitted where α is 30,000 to 200,000 per cm, and no gap is given where it ends well below the cells' lowest transitions. The index is at 633 nm, from ε∞ in a finite field, with that spectrum's dispersion.", "check_against_measurements": {"summary": "Against measurements on dense films and bulk glasses of oxides and oxynitrides, this method's mean error, and its root-mean-square error in a change, were: density 1% low and 5% (45 cases); Young's modulus 18% low and 21% (29 cases); index 1% high and 3% (34 cases); dielectric constant κ 3% low and 37% (76 cases); Tauc gap 13% low and 23% (31 cases, and 1 with no value). Over amorphous materials of all sorts, they were 1% high and 2% for 50 bond lengths, and 1% high and 13% for 53 coordination numbers. No formation energy or thermal conductivity was compared.", "properties": {"density": {"bar": "met", "least_change_taken_as_resolved": "12%"}, "Young's modulus": {"bar": "missed, with an error in a change of 21% (23% among films), against a bar of 11% and 64% for predicting no change", "least_change_taken_as_resolved": "26%"}, "refractive index": {"bar": "missed, with an error in a change of 4.1% among films, against a bar of 3.5% and 19% for predicting no change", "least_change_taken_as_resolved": "7%"}, "dielectric constant κ": {"bar": "missed, with an error in a change of 37% (45% among films), against a bar of 15% and 90% for predicting no change", "least_change_taken_as_resolved": "57%"}, "Tauc gap": {"bar": "missed, with an error in a change of 23%, against a bar of 9% and 39% for predicting no change", "least_change_taken_as_resolved": "26%"}, "mean bond length": {"bar": "missed, with an error in a change of 2.7% among films, against a bar of 2% and 22% for predicting no change", "least_change_taken_as_resolved": "4%"}, "mean coordination number": {"bar": "missed, with an error in a change of 13% (15% among films), against a bar of 10% and 69% for predicting no change", "least_change_taken_as_resolved": "17%"}}}, "atoms_in_the_cell": {"O": 67, "Ta": 10, "Te": 12, "Ti": 9}, "density_g_per_cm3": 6.078, "youngs_modulus_gpa": 78.433, "mean_coordination": 5.0, "mean_bond_length_angstrom": 1.947, "formation_energy_ev_per_atom": -2.392, "static_dielectric_constant": 24.261, "refractive_index": 2.262, "tauc_gap_ev": 3.811, "bulk_modulus_gpa": 62.216, "shear_modulus_gpa": 30.403, "electronic_dielectric_constant": 4.841, "hse06_gap_between_levels_at_gamma_ev": 3.822, "failures": [], "structure_from_the_learned_potential": {"cubic_cell_side_angstrom": 10.948, "positions_angstrom": {"O": [[9.74, 0.987, 3.079], [0.707, 10.764, 7.514], [1.334, 3.312, 3.691], [9.216, 9.252, 4.863], [1.164, 2.922, 0.74], [10.07, 5.077, 2.543], [8.216, 10.85, 1.005], [5.843, 2.188, 7.935], [1.794, 1.208, 5.453], [0.197, 8.049, 6.945], [5.351, 8.569, 1.658], [9.922, 7.036, 0.672], [2.869, 3.598, 6.56], [0.206, 7.387, 3.438], [7.851, 7.428, 7.488], [1.111, 0.341, 3.131], [6.606, 3.636, 10.086], [8.048, 8.761, 2.272], [2.737, 6.779, 2.887], [9.085, 9.858, 7.588], [3.036, 5.844, 8.205], [5.367, 1.586, 5.192], [5.591, 6.129, 5.886], [3.453, 9.505, 0.237], [9.555, 2.92, 4.364], [10.853, 9.172, 9.839], [7.294, 2.492, 3.558], [5.509, 8.196, 7.61], [1.127, 8.359, 1.187], [7.294, 4.781, 1.649], [0.13, 5.52, 7.764], [3.384, 1.408, 7.736], [7.763, 5.154, 4.216], [1.064, 9.442, 4.932], [3.826, 10.362, 6.013], [3.614, 0.746, 3.333], [3.67, 4.807, 4.293], [8.095, 2.471, 6.53], [4.494, 10.402, 8.589], [3.202, 8.994, 3.779], [7.436, 9.324, 9.744], [6.48, 9.884, 4.306], [3.658, 1.594, 0.263], [1.449, 5.997, 5.464], [10.894, 0.475, 0.575], [5.736, 10.707, 0.208], [7.214, 4.739, 7.606], [4.925, 5.569, 0.781], [10.175, 0.763, 5.615], [3.173, 7.07, 0.073], [6.588, 10.647, 7.068], [8.519, 5.305, 10.058], [1.879, 10.694, 9.902], [8.188, 1.613, 9.674], [2.644, 8.438, 8.557], [3.272, 4.068, 10.298], [0.402, 3.238, 6.142], [1.053, 7.029, 9.542], [8.898, 2.759, 1.244], [1.121, 2.587, 8.875], [0.125, 4.971, 10.393], [2.864, 7.81, 6.204], [5.59, 5.988, 9.272], [5.489, 6.365, 3.233], [9.5, 3.475, 8.315], [4.926, 2.935, 2.513], [7.067, 7.317, 0.23]], "Ta": [[1.899, 7.728, 4.457], [0.356, 1.804, 4.266], [7.419, 3.052, 8.423], [10.495, 9.681, 6.327], [6.843, 5.463, 10.911], [8.55, 4.073, 2.908], [1.837, 8.689, 10.434], [4.318, 7.035, 1.843], [5.054, 0.774, 6.92], [6.945, 9.223, 0.68]], "Te": [[3.073, 3.187, 1.042], [9.944, 4.399, 6.703], [8.321, 1.39, 4.993], [10.829, 3.093, 10.257], [7.526, 1.671, 0.515], [5.648, 4.881, 4.452], [0.439, 6.435, 1.801], [10.453, 10.479, 2.094], [0.054, 0.032, 9.362], [5.462, 1.304, 3.232], [10.033, 6.553, 9.713], [7.599, 8.467, 4.121]], "Ti": [[2.176, 4.338, 5.073], [1.633, 6.884, 7.572], [3.907, 8.976, 7.364], [2.665, 10.619, 4.41], [3.797, 5.748, 9.829], [1.931, 2.19, 7.202], [6.369, 6.402, 7.523], [4.056, 10.922, 10.355], [7.388, 9.209, 7.979]]}}, "structure_relaxed_by_dft": {"cubic_cell_side_angstrom": 10.978, "positions_angstrom": {"O": [[9.811, 0.979, 3.068], [0.701, 10.884, 7.543], [1.352, 3.321, 3.751], [9.319, 9.267, 4.854], [1.175, 2.953, 0.713], [10.108, 5.064, 2.523], [8.216, 10.91, 0.933], [5.826, 2.255, 7.926], [1.788, 1.179, 5.467], [0.251, 8.131, 7.002], [5.366, 8.61, 1.677], [9.964, 7.027, 0.674], [2.833, 3.536, 6.585], [0.226, 7.354, 3.443], [7.873, 7.465, 7.505], [1.152, 0.337, 3.117], [6.593, 3.684, 10.083], [8.043, 8.895, 2.312], [2.756, 6.784, 2.885], [9.114, 9.895, 7.577], [3.066, 5.893, 8.201], [5.366, 1.58, 5.229], [5.648, 6.204, 5.864], [3.466, 9.516, 0.207], [9.589, 2.905, 4.364], [10.9, 9.189, 9.842], [7.315, 2.512, 3.601], [5.529, 8.235, 7.646], [1.14, 8.349, 1.173], [7.322, 4.78, 1.629], [0.115, 5.543, 7.792], [3.354, 1.398, 7.802], [7.785, 5.157, 4.197], [1.082, 9.45, 4.941], [3.835, 10.394, 6.036], [3.645, 0.707, 3.362], [3.688, 4.879, 4.399], [8.126, 2.481, 6.535], [4.491, 10.439, 8.6], [3.22, 8.997, 3.8], [7.467, 9.339, 9.759], [6.53, 9.7, 4.524], [3.667, 1.604, 0.26], [1.435, 6.023, 5.532], [10.959, 0.456, 0.588], [5.732, 10.721, 0.169], [7.218, 4.779, 7.603], [4.938, 5.582, 0.766], [10.212, 0.765, 5.613], [3.196, 7.09, 0.046], [6.589, 10.721, 7.149], [8.539, 5.342, 10.078], [1.873, 10.717, 9.919], [8.165, 1.648, 9.683], [2.648, 8.467, 8.567], [3.281, 4.081, 10.287], [0.375, 3.245, 6.188], [1.066, 7.03, 9.565], [8.882, 2.734, 1.251], [1.079, 2.562, 8.922], [0.108, 4.974, 10.406], [2.88, 7.829, 6.21], [5.612, 6.046, 9.293], [5.499, 6.369, 3.217], [9.503, 3.519, 8.336], [4.904, 2.936, 2.597], [7.089, 7.352, 0.26]], "Ta": [[1.915, 7.725, 4.463], [0.364, 1.798, 4.274], [7.419, 3.09, 8.435], [10.537, 9.754, 6.337], [6.85, 5.496, 10.933], [8.567, 4.069, 2.893], [1.841, 8.696, 10.443], [4.33, 7.064, 1.824], [5.045, 0.792, 6.98], [6.953, 9.267, 0.683]], "Te": [[3.077, 3.208, 0.985], [9.973, 4.425, 6.729], [8.339, 1.421, 4.998], [10.837, 3.106, 10.287], [7.513, 1.671, 0.492], [5.662, 4.928, 4.466], [0.439, 6.422, 1.797], [10.568, 10.503, 2.123], [0.05, 0.025, 9.408], [5.462, 1.317, 3.286], [10.066, 6.562, 9.742], [7.725, 8.404, 4.143]], "Ti": [[2.182, 4.353, 5.134], [1.622, 6.91, 7.575], [3.916, 8.987, 7.371], [2.693, 10.619, 4.447], [3.813, 5.772, 9.821], [1.878, 2.116, 7.241], [6.386, 6.447, 7.535], [4.047, 10.948, 10.362], [7.404, 9.246, 7.998]]}}, "run_times": ["melt and quench on the learned potential PET-MAD-S 1.6 (with VASP's single points, to correct its pressure), 6 runs (98 to 102 atoms): 5,882 to 12,008 s each on 4 vCPUs (AMD EPYC).", "r²SCAN+rVV10 relaxation in VASP, 6 runs (98 to 102 atoms): 475 to 2,236 s each on 16 vCPUs (AMD EPYC, Intel Xeon).", "r²SCAN response to a field in VASP, 4 runs (98 atoms): 1,284 to 3,488 s each on 16 vCPUs (AMD EPYC, Intel Xeon).", "r²SCAN+rVV10 force constants in VASP, 4 runs (98 atoms): 560 to 815 s each on 16 vCPUs (AMD EPYC).", "r²SCAN+rVV10 elastic constants in VASP, 6 runs (98 to 102 atoms): 814 to 1,244 s each on 16 vCPUs (AMD EPYC, Intel Xeon).", "HSE06 levels in VASP, 4 runs (98 atoms): 233 to 327 s each on 16 vCPUs (AMD EPYC, Intel Xeon).", "r²SCAN optical spectrum in VASP, 4 runs (98 atoms): 548 to 748 s each on 16 vCPUs (AMD EPYC, Intel Xeon)."]}